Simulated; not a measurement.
{"formula": "Fe2TaS3", "space_group": "P2_1/m", "property": "magnetocrystalline anisotropy and orbital moments", "method": {"name": "r²SCAN with spin–orbit coupling, in the projected form, by second variation, summed by tetrahedra, without the spins' canting", "program": "dft", "known_error": "On 20 ferromagnetic metals in our tests, given their measured structures and orders, it had the measured easy direction for 16 and the anisotropy constant within a factor of two for 10, but another order can reverse its sign. r²SCAN has no unique form for spins that can tilt. On 60 random magnets with small cells, in the DFT code but with smearing, older PAW data and coarser k-meshes, the spin–orbit part in its multicollinear form, which we trust less, differed from the projected form's by a median of 21%, and had the other sign for 6."}, "notes": ["The anisotropy field is 2K/M, the magnetic hardness is √(K/μ₀M²), and the bound on the energy product is for a coercivity as large as that field.", "With so heavy an element, second variation can be a third off a self-consistent result.", "The anisotropy is for 0 K, and includes the dipolar energy. We haven't tested the orbital moments against measurements.", "An element's sites are numbered as they come in the structure.", "The remaining notes are on the crystal's structure and ground state.", "Without a U, r²SCAN+rVV10 can turn an insulating sulfide or selenide with moments into a metal, as r²SCAN did GaV₄S₈ in our tests, though most such metals had no gap in HSE06 either.", "r²SCAN+rVV10 can give a metal moments that are too large, or that the real one lacks, and can choose the wrong order.", "r²SCAN puts the magnetic metals Cr, Fe and Co too low in energy beside many of their compounds, so this crystal's energy above the hull may be too high."], "caution": "The crystal's structure or ground state is in some doubt; see the notes after the results.", "structure": {"cell": {"a": 6.927, "b": 3.376, "c": 9.422, "beta": 99.92}, "sites": [["Fe", "2e", 0.0548, 0.25, 0.4271], ["Fe", "2e", 0.5964, 0.25, 0.0838], ["Ta", "2e", 0.2545, 0.25, 0.7124], ["S", "2e", 0.5877, 0.25, 0.8336], ["S", "2e", 0.7149, 0.25, 0.4849], ["S", "2e", 0.9299, 0.25, 0.176]], "relaxed_in": "r²SCAN+rVV10", "starting_structure": "a guess, made by putting other elements into a known structure and scaling its cell"}, "values": {"anisotropy_constant_MJ_per_m3": 0.46, "anisotropy_energy_meV_per_magnetic_atom": 0.16, "easy_axis": "b", "hard_axis": "[1 0 0.62]", "direction_is_clear_of_the_k_point_error": true, "anisotropy_field_T": 2.2, "magnetic_hardness_parameter": 1.43, "bound_on_the_energy_product_kJ_per_m3": 56, "spin_magnetisation_T": 0.53, "orbital_moments_μB": {"spins along b": {"Fe1": 0.086, "Fe2": 0.075, "Ta": -0.055, "S1": -0.006, "S2": -0.002}, "spins along [1 0 −0.93]": {"Fe1": 0.078, "Fe2": 0.066, "Ta": -0.041, "S1": -0.007, "S2": -0.004}}}, "ground_state": {"method": "r²SCAN+rVV10", "program": "dft", "energy_above_hull_meV_per_atom": 158, "magnetic_order": "ferrimagnetic", "kind_of_order_is_decided_in_this_method": false}, "notes_on_the_results": {"notes": ["Spin–orbit coupling is added to the collinear state by second variation. In r²SCAN the spin moments within atomic spheres are Fe1 2.79, Fe2 2.56, Ta −0.32, S2 0.05, S3 0.04 μB. The magnetic atoms are taken to be those of Fe1 and Fe2.", "The easiest direction is b. Spins along [1 0 −0.93] cost 0.155 meV per magnetic atom more, and along [1 0 0.62], the hardest, 0.858. The barrier between the first two is K = 0.46 MJ/m³, to within about 0.02 from the k-points and how they are summed.", "In meV per magnetic atom, the energy along [1 0 −0.93] less that along b is made of +0.115 from spin–orbit coupling in second variation with smearing, +0.009 from removing the smearing and +0.031 from the dipolar fields between the atoms (without a sample's shape). Half the change in each element's spin–orbit energy is Fe +0.044, Ta +0.046, S +0.006. That splits what two elements cause together equally between them, and would add up to the first part if second order were exact.", "Orbital moments are means over a site's atoms, projected on orthogonalised (Löwdin) atomic orbitals, in second variation, and positive where parallel to the atom's spin.", "The dipolar part is summed over the spin density of the run without spin–orbit coupling. It leaves out each atom's field on itself, taking an atom to be all the points that lie nearest to it. With touching spheres as the atoms, it would be +0.028 meV per magnetic atom, in place of +0.031.", "In its projected form, r²SCAN sees the spin density only along the direction that is being tested, so a tilt of the spins away from that direction has no exchange field. Symmetry lets the spins cant when they lie along some of these directions. The projected form leaves out the energy of that canting, which can exceed the whole anisotropy, and reverse its sign.", "The finest k-mesh has 1,440 points. The directions' energies are summed on it by tetrahedra, which have no smearing but converge more slowly with the k-mesh. The density, the spin and orbital moments and the elements' shares have a Gaussian smearing of 0.1 eV. The PAW data and the cutoff, of 561 eV, are the defaults of the DFT code.", "The remaining notes are on the crystal's structure and ground state.", "The magnetic order is undecided, since the lowest states are too close to rank with confidence."]}, "run_times": {"this_property": ["r²SCAN single point (12 atoms, 180 k-points, spin-polarised): 64 s on 4 vCPUs (Intel Xeon).", "NumPy and SciPy, dipolar sum over the spin density: 10 s on 4 vCPUs (Intel Xeon).", "r²SCAN single point with force-theorem magnetic anisotropy, continued from the converged state (12 atoms, 180 k-points, 1,440-point k-mesh for the non-self-consistent bands, spin-polarised): 9.6 min on 4 vCPUs (Intel Xeon).", "Together these used 43 vCPU-minutes."]}}